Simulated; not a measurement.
{"molecule": "ZnCl(OtBu)", "what": "The cross section and rate for the ionisation of (tert-butoxo)chlorozinc by electrons, with its polarisability, in the gas", "formula": "C4H9ClOZn", "ligands": {"OtBu": "tert-butoxo"}, "about": "Each species is calculated as one molecule in vacuum, in its lowest form found. Molecules are chosen to fill series, and some have never been made.", "series": ["The ions of MCl(OtBu), in the gas", "The ions of Zn(OtBu)X, in the gas", "The ions of ZnClX, in the gas", "The ions of ZnCl₂₋ₙ(OtBu)ₙ, in the gas"], "method": {"structure": "The lowest form found of the neutral, a singlet, from starts that the learned potential OrbMol-v2 proposed. It was relaxed in ωB97X-D3(BJ), in PySCF.", "cross_section": "The binary-encounter-Bethe (BEB) model of Kim and Rudd (Phys. Rev. A 50, 3954), a formula with no fitted constant, on the binding and kinetic energies of Hartree–Fock orbitals from PySCF 2.15.1. Those are in def2-TZVP. The level with the largest share (96%) of the orbital that ωB97X-D3(BJ)'s ion lacks is moved to ωB97M-V's vertical ionisation energy, as is any that lies above that, and the others keep Hartree–Fock's energies, which are often too deep. The rates depend strongly on those levels, so they're rougher than the peak. It's the total over all the ions that a collision gives, but leaves out excitation followed by autoionisation. Orbitals of like energies are listed together. Atoms beyond Ne have that basis uncontracted, and SBKJC core potentials, after Huo and Kim (Chem. Phys. Lett. 319, 576). Ionisation from those cores is left out.", "on_G₀W₀'s_levels": "The same sum, on ωB97X-D3(BJ)'s orbitals in that basis, with their binding energies from PySCF's G₀W₀ (density-fitted, by analytic continuation), and with no level moved. Each estimates a band of the photoelectron spectrum, without spin–orbit coupling, though beyond about 20 eV a real band often breaks up into satellites. Levels that DFT puts deeper than 40 eV only keep DFT's energies, and are marked so. A level's make-up is Löwdin's, in the free atoms' orbitals.", "dipole_and_polarisability": "ωB97M-V without its VV10 term, in PySCF, with all electrons in x2c-TZVPPall and diffuse functions. The polarisability is the electronic part alone, from the dipole in small static fields."}, "checks_against_measurements": ["On 13 measured peak cross sections of main-group molecules (etchants, CO2 and halides of Si, Ga, Ge and Sn), BEB on Hartree–Fock's levels is off by a mean of 1.54 Å² (20.6%), and it misses the limits that were set beforehand (20% in values, 50% in their differences, and 85% of those with the right sign). Its mean signed error is -9.8%, and its largest is 3.71 Å². Its differences between related molecules are 38% off, and 10 of the 11 that are clearly not zero have the right sign. On those 13, BEB on G₀W₀'s levels is off by 22.7%, and misses the limits too. On 7 more (alcohols, oxides of nitrogen and C2H2), which are too few to judge, the two are off by 12.5% and 20.6%, or 16.1% and 19.5% with a rough value for SiMe4.", "The rates, and the cross sections away from the peak, aren't checked.", "On 240 measured photoelectron bands up to 20 eV, of 50 small closed-shell molecules with no metal (matched in order), G₀W₀ is off by a mean of 0.24 eV (1.6%) and at most 1.0 eV, which passes the limit of 3% that was set beforehand. On 58 measured first bands of closed shells, many with heavy atoms, G₀W₀ is off by a mean of 0.15 eV (1.3%) and at most 0.5 eV, which passes the limit of 3% that was set beforehand. Radicals' aren't checked.", "On 16 measured polarisabilities (of hydrides, halides, three metallocenes and OsO4), ωB97M-V is off by a mean of 0.31 Å³ (3.6%), which passes the limit of 6% that was set beforehand, as do its trends. It had no case like this one, so this counts as unchecked."], "vertical_ionisation_energy_eV": {"ωB97M-V": 9.68, "PBE0-D3(BJ)": 9.47, "r²SCAN-D4": 9.3, "B2GP-PLYP-D3(BJ)": 9.81}, "Hartree–Fock_orbitals_[binding_eV,kinetic_eV,electrons]": [[11.4, 56.4, 2, "moved to the ionisation energy"], [11.6, 52.5, 2], [12.3, 26.1, 4], [13.5, 38.9, 4], [13.6, 30.1, 2], [14.1, 28.6, 2], [14.1, 41.2, 2], [15.2, 28.6, 2], [15.2, 32.4, 2], [16.8, 32.0, 4], [17.0, 39.1, 2], [20.1, 63.5, 2], [22.6, 256.1, 2], [22.9, 296.3, 8], [25.6, 35.2, 4], [28.7, 38.2, 2], [29.0, 26.2, 2], [35.5, 67.9, 2], [107.3, 151.1, 6], [159.6, 79.1, 2], [305.7, 435.9, 8], [558.4, 794.5, 2]], "BEB_cross_section_Å²": {"10 eV": 0.0303, "12 eV": 0.26, "15 eV": 1.59, "20 eV": 5.25, "30 eV": 10.8, "50 eV": 15.8, "70 eV": 17.1, "100 eV": 17.0, "200 eV": 14.0, "500 eV": 8.58, "1000 eV": 5.33}, "its_peak": {"eV": 81, "Å²": 17.2}, "BEB_rate_coefficient_for_Maxwellian_electrons_m³_per_s": {"kT = 2 eV": {"value": 2.5e-16, "with_the_methods'_highest_and_lowest_ionisation_energies": [2.4e-16, 2.8e-16]}, "kT = 3 eV": {"value": 2.4e-15, "with_the_methods'_highest_and_lowest_ionisation_energies": [2.4e-15, 2.5e-15]}, "kT = 5 eV": {"value": 1.8e-14, "with_the_methods'_highest_and_lowest_ionisation_energies": [1.8e-14, 1.9e-14]}, "kT = 10 eV": {"value": 1.1e-13, "with_the_methods'_highest_and_lowest_ionisation_energies": [1.1e-13, 1.1e-13]}}, "on_G₀W₀'s_levels": {"G₀W₀_levels_[binding_eV,kinetic_eV,electrons,make-up]": [[10.0, 64.2, 2, "68% O 2p"], [10.5, 57.7, 2, "55% O 2p, 24% C 2p"], [11.7, 29.7, 4, "94% Cl 3p"], [12.6, 36.6, 2, "57% C 2p, 28% H 1s"], [12.6, 40.7, 2, "54% C 2p, 27% H 1s"], [13.0, 36.9, 2, "40% Cl 3p, 24% C 2p"], [13.3, 45.5, 2, "36% Cl 3p, 21% C 2p"], [13.4, 29.2, 2, "57% C 2p, 41% H 1s"], [14.3, 32.7, 4, "56% C 2p, 32% H 1s"], [15.5, 32.5, 2, "65% C 2p, 22% H 1s"], [15.7, 51.4, 4, "52% C 2p, 21% H 1s"], [17.6, 153.5, 2, "43% Zn 3d, 24% C 2p"], [18.2, 294.8, 8, "97% Zn 3d"], [18.9, 125.5, 2, "34% Zn 3d, 21% O 2p"], [22.6, 35.7, 4, "47% C 2s, 32% H 1s"], [24.7, 20.1, 2, "87% Cl 3s"], [24.9, 43.2, 2, "47% C 2s"], [30.0, 67.2, 2, "60% O 2s"], [91.6, 150.4, 6, "100% Zn 3p", "DFT's"], [138.8, 78.7, 2, "100% Zn 3s", "DFT's"], [279.8, 435.5, 8, "99% C 1s", "DFT's"], [522.4, 793.9, 2, "100% O 1s", "DFT's"]], "BEB_cross_section_Å²": {"12 eV": 0.34, "15 eV": 2.14, "20 eV": 6.23, "30 eV": 12.3, "50 eV": 17.5, "70 eV": 18.9, "100 eV": 18.7, "200 eV": 15.5, "500 eV": 9.52, "1000 eV": 5.93}, "its_peak": {"eV": 80, "Å²": 19.0}, "BEB_rate_coefficient_for_Maxwellian_electrons_m³_per_s": {"kT = 2 eV": 3.1e-16, "kT = 3 eV": 3e-15, "kT = 5 eV": 2.2e-14, "kT = 10 eV": 1.2e-13}, "agreement": "Its first level, at 10.00 eV, is 3% above ωB97M-V's vertical ionisation energy. Its peak is 10% above that on Hartree–Fock's levels, and its rate at kT = 3 eV is 23% above theirs."}, "in_ωB97M-V": {"dipole_moment_D": 1.98, "mean_polarisability_Å³": 13.7}, "atoms_in_ωB97X-D3(BJ)_Å": "Zn 0.000 0.000 0.000; Cl -1.975 0.162 0.656; C 2.353 -2.141 0.423; C 2.326 -1.275 -0.841; C 1.579 -1.999 -1.967; C 3.750 -0.929 -1.282; O 1.679 -0.034 -0.559; H 1.325 -2.392 0.744; H 2.887 -3.090 0.257; H 2.848 -1.598 1.243; H 2.076 -2.942 -2.247; H 0.549 -2.250 -1.651; H 1.519 -1.355 -2.857; H 3.722 -0.284 -2.173; H 4.270 -0.385 -0.479; H 4.325 -1.838 -1.522", "run_times": ["ωB97X-D3(BJ) relaxations of a neutral species, with its vibrations, and its single points in four functionals and with spin–orbit coupling, and its ions at that structure, its Hartree–Fock orbitals and its dipole in small fields, in PySCF (16 atoms): 517 s on 8 vCPUs (AMD EPYC).", "ωB97X-D3(BJ) single points of a neutral and its cation, with the neutral's Hartree–Fock orbitals and G0W0 levels, in PySCF (16 atoms): 95 s on 8 vCPUs (AMD EPYC)."]}